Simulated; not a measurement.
{"formula": "MgCdTe2", "space_group": "I-42d", "property": "point defect", "of": {"defect": "In on Cd's site"}, "method": {"name": "r²SCAN+rVV10 supercell at one k-point, searched from several starting structures in PBEsol, corrected for its size, and set against HSE06's band edges", "program": "VASP 6.6.1, with our DFT code for the band edges and the permittivity, and pydefect 0.10.1 for the correction", "known_error": "Twenty donors' levels were 0.15 eV from measured ones on average, but the seven deeper than 0.1 eV were 0.4 off and the worst 1.4; formation energies were 0.5 eV off for Schottky and Frenkel pairs, nearly all in halides, and a like calculation of neutral oxygen vacancies was 0.8 eV off."}, "notes": ["Charges from +1 to −1 were calculated, in a supercell of 48 atoms whose images lie 12.1 Å apart. There, at one mean-value k-point, away from Γ, VASP relaxed nine defect structures with PBEsol, and then, with r²SCAN+rVV10, the best at each charge that the defect held. A relaxation stops, often at its first step in the second functional, once it is predicted to gain under 4 meV more in the first or 8 meV in the second, and that gain is counted. One that runs out of steps may have up to 50 meV left. The size correction (after Kumagai and Oba) uses a static permittivity of 8.6 to 8.7 by axis.", "The remaining notes are on the crystal's structure and ground state.", "The gap in r²SCAN+rVV10 is typically 20 to 30% too narrow, by our tests.", "With spin–orbit coupling a gap in r²SCAN+rVV10 is usually too narrow, so it needn't be nearer the real one than the gap without."], "caution": "Some of these results are doubtful; see the notes after them.", "structure": {"cell": {"a": 6.471, "c": 12.977}, "sites": [["Mg", "4a", 0, 0, 0], ["Cd", "4b", 0, 0, 0.5], ["Te", "8d", 0.2441, 0.25, 0.125]], "relaxed_in": "r²SCAN+rVV10", "starting_structure": "a calculated one from the Materials Project"}, "values": {"host_band_gap_eV": 2.45, "stable_charges": null, "transition_levels": [{"charges": "+1/0", "above_valence_band_eV": null, "below_conduction_band_eV": null}, {"charges": "0/-1", "above_valence_band_eV": null, "below_conduction_band_eV": null}], "formation_energy_with_fermi_level_at_valence_band_top_eV": {"+1": -1.04, "0": null, "-1": 3.04}, "formation_energy_with_fermi_level_in_mid_gap_eV": null, "growth_for_these_energies": {"favours_the_defect": "most", "chemical_potentials_from_elements_at_0_K_eV": {"In": -0.01, "Cd": -0.16}, "in_equilibrium_with": ["solid MgTe from the Materials Project", "solid InTe (structure by analogy)"]}, "unpaired_electrons": {"+1": 0, "0": 1, "-1": 0}}, "ground_state": {"method": "r²SCAN+rVV10", "program": "our DFT code", "energy_above_hull_meV_per_atom": 3, "magnetic_order": "none"}, "notes_on_the_results": {"notes": ["Aligned by the mean electrostatic potential, HSE06's valence-band top lies 0.25 eV below r²SCAN+rVV10's, and its conduction-band bottom 0.09 eV above r²SCAN+rVV10's, whose gap is 2.11 eV with the supercell's settings. These values leave out spin–orbit coupling, which narrows the ground state's gap by 0.26 eV. Unless it is said below, a deep level stays put while those edges move, so its depth changes by that edge's shift.", "The charges' crossing (+1/−1) lies 2.04 eV above the valence-band top.", "At a charge of +1, it has 4 Te at 2.83 Å, where Cd had 4 Te at 2.83 Å. At a charge of −1, it has 3 Te at 3.02 to 3.06 Å, 2 Mg at 3.17 to 3.23 Å and 1 Cd at 3.33 Å, where Cd had 4 Te at 2.83 Å (of which 1 Te is now 4.41 Å away), and lies 2.0 Å off the site. At a charge of 0 the defect has the localised electron. 38% of its orbital is on one In, with 51% in all on four Te nearby. The In's 4 bonds to Te, of 2.83 Å, lengthen by between 0.12 and 0.15 Å.", "These energies put the crystal 3 meV per atom above its competing phases of other formulas, which is within the functional's error, so it is taken as level with them, which narrows the chemical potentials' range or fixes them.", "The following capture's numbers are only for information, and aren't settled, since the energy of one of its two charges isn't. At a charge of 0 the defect can capture a hole from the valence-band top, which frees 1.74 eV. The atoms then move, by 3.9 amu^½ Å in mass-weighted distance, and give 0.42 eV to phonons, so the emission peaks at 1.32 eV. Of that relaxation, 0.08 eV is the correction for the cell's size, mostly for the ions' polarisation beyond it. The motion and its forces are only those within the cell. By the forces that set off that motion, the phonons' mean energy is 18 meV, and so the Huang–Rhys factor is 23. That makes the band 0.20 eV wide at half its height in the cold, and 0.35 eV at 300 K. The two states' parabolas cross 1.1 eV up, which is the classical barrier to capture without light. Any error in HSE06's gap passes into these energies.", "At a charge of 0 the electron is loosely trapped. In our tests such ones came out up to 1.1 eV deeper than in HSE06, so that charge's energy and levels aren't settled. That charge may be the lowest in mid-gap, so the energy there isn't settled.", "These numbers aren't settled, and are only for information. The charges that came out stable are +1, 0 and −1. With the Fermi level at the valence-band top, the formation energy came out at 0.70 eV at a charge of 0. A localised carrier's energy is from an orbital of the distorted cell without it, and moves with its band edge from r²SCAN to HSE06. Counted from the valence-band top, the runs put the level (+1/0) at 1.74 eV and the level (0/−1) at 2.34 eV. In mid-gap the formation energy came out at 0.18 eV.", "With the Fermi level less than 1.04 eV above the valence-band top its energy is below zero, so it would form until it had pushed the Fermi level back.", "At a charge of −1 it has moved so far that it is really an interstitial beside a vacancy. Only the nearest neighbours are listed, so longer bonds may be left out. HSE06 often makes so wide a gap too narrow, by a few tenths of an eV or, in the widest, by over 2 eV, so levels may lie further from one edge or both than is given, and one just inside the true gap may be missed. The edges' error also passes into the formation energies of charged states, and of those with a shallow or localised carrier."]}, "run_times": {"this_property": ["Our DFT code, r²SCAN single point, 2 runs (8 atoms): 8 s (32 k-points) and 11 s (147 k-points) on 4 vCPUs (AMD EPYC).", "Our DFT code, r²SCAN single point with band energies, 3 runs (8 atoms): from 6 s (32 k-points, bands at 3 k-points) to 11 s (32 k-points, bands at 39 k-points) on 4 vCPUs (AMD EPYC), summing to 27 s.", "Our DFT code, HSE06 single point (8 atoms, 32 k-points): 25 s on 16 vCPUs (AMD EPYC).", "Our DFT code, r²SCAN DFPT Γ-point phonons, permittivity and Born charges with their ground state (8 atoms, 75 k-points, further k-points of its own for the field's response): 50 s on 16 vCPUs (AMD EPYC).", "pydefect, finite-size charge corrections, 13 runs: 2 to 3 s each on 4 vCPUs, summing to 30 s.", "Its runs, timed or not, include those on the perfect crystal, and any on an element, but not those behind its hull of competing phases."]}}